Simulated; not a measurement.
{"formula": "Sc6BiAs2Te3", "space_group": "C2/m", "property": "orbital make-up of the electronic states", "method": {"name": "r²SCAN, with Löwdin's projections of the states", "program": "our DFT code", "known_error": "In our tests on 61 crystals, our DFT code and VASP agreed within 0.05 eV on a centre and 1 point on a share nine times in ten, but another choice of orbitals often changes a share by 10 to 60% of itself, and typically moves a centre by 0.1 eV, or by 0.3 for an early metal's d and 0.7 for a metal's p."}, "notes": ["Our DFT code projects the states on free atoms' orbitals, made orthogonal by Löwdin's method, and our own script averages over energy, so counts and shares are approximate.", "A shell's centre is the mean energy of the middle 80% of its filled states, over all its element's atoms, and its marks are the means around their 10% and 90% points. Its count includes its share of the bonds, so a formally empty shell has one too.", "Energies are from the Fermi level, and states are counted down to −17 eV. A shell may have gaps between its marks, so its centre is a mean and needn't be a level. Weight in a distant band can pull a mark far out, and the centre too.", "Densities of states are of both spins, and are converged to about 5%, except beside narrow peaks and in dips. Those at the Fermi level are averaged over about 0.1 eV, so beside a steep edge they take in its tail.", "The rest of the states lies in shells that aren't named, such as most elements' outer s, or in no orbital, as between the atoms. Most metals' empty p shells aren't projected on, so their neighbours' counts and shares take in part of that weight.", "The d shell of Sc is wide enough to take in part of the neighbours' states, so its weight in the filled states and at the Fermi level can be too high.", "These states are calculated without spin–orbit coupling, which would split Bi 6p and Te 5p."], "values": {"filled_shells": {"Sc 3d": {"electrons_per_atom": 1.9, "centre_eV": -2.76, "lower_mark_eV": null, "upper_mark_eV": -0.2}, "Bi 6s": {"electrons_per_atom": 1.7, "centre_eV": -11.46, "lower_mark_eV": -12.0, "upper_mark_eV": -10.5}, "Bi 6p": {"electrons_per_atom": 4.0, "centre_eV": -2.88, "lower_mark_eV": -5.0, "upper_mark_eV": -1.6}, "As 4s": {"electrons_per_atom": 1.6, "centre_eV": -11.58, "lower_mark_eV": -11.9, "upper_mark_eV": -11.0}, "As 4p": {"electrons_per_atom": 4.1, "centre_eV": -3.52, "lower_mark_eV": -5.1, "upper_mark_eV": -2.5}, "Te 5s": {"electrons_per_atom": 1.7, "centre_eV": -12.39, "lower_mark_eV": -13.0, "upper_mark_eV": -11.3}, "Te 5p": {"electrons_per_atom": 4.7, "centre_eV": -4.03, "lower_mark_eV": -5.5, "upper_mark_eV": -2.5}}, "states_at_the_fermi_level_per_eV_per_atom": 0.39, "mean_states_per_eV_per_atom_in_ranges_from_the_fermi_level": {"−1.5 to 0 eV": 0.2, "−0.3 to 0 eV": 0.45, "0 to 0.3 eV": 0.39, "0 to 1.5 eV": 1.12}, "shares_at_the_fermi_level_percent": {"Sc 3d": 88, "Te 5p": 4, "Bi 6p": 2, "As 4p": 1, "the rest": 6}, "states_at_the_fermi_level_per_eV_per_atom_of_its_element": {"Sc 3d": 0.69, "Bi 6s": 0.005, "Bi 6p": 0.079, "As 4s": 0.003, "As 4p": 0.03, "Te 5s": 0.002, "Te 5p": 0.056}}, "structure": {"cell": {"a": 17.888, "b": 4.05, "c": 8.23, "beta": 103.81}, "sites": [["Sc", "4i", 0.1715, 0, 0.1208], ["Sc", "4i", 0.1769, 0, 0.5667], ["Sc", "4i", 0.4851, 0, 0.7418], ["Bi", "2a", 0, 0, 0], ["As", "4i", 0.3313, 0, 0.6612], ["Te", "2c", 0, 0, 0.5], ["Te", "4i", 0.3379, 0, 0.165]], "relaxed_in": "r²SCAN", "starting_structure": "a calculated one from the Alexandria database"}, "ground_state": {"method": "r²SCAN", "program": "our DFT code", "energy_above_hull_meV_per_atom": 47, "magnetic_order": "none"}, "notes_on_the_results": {"notes": ["Part of Sc 3d lies far down, among the s bands, which pull its lower mark down to −7.4 eV, so that isn't given as a value.", "Within 1.5 eV of the Fermi level the density of states, per eV and atom and averaged over about 0.1 eV, is highest (2.57) at the upper end of that range. Within 1.5 eV of the Fermi level it is lowest (0.066) at −1.10 eV."]}, "run_times": {"this_property": ["Our DFT code, r²SCAN single point with density of states (12 atoms, 405 k-points, 2,601-point k-mesh for the density of states): 1.9 min on 16 vCPUs (AMD EPYC)."]}}